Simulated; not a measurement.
{"formula": "Gd2VO4(AsO4)", "space_group": "I-4m2", "property": "magnetic ground state among collinear orders", "method": {"name": "r²SCAN", "program": "dft", "known_error": "On compounds whose moments are Gd's in our tests, it told rightly whether a magnet has a net moment or is an antiferromagnet in 74 of 88, and gave a net moment to 14 of the 68 antiferromagnets. Its competing phases and elements may have used any of our builds. Put on one zero, their energies agreed within 0.13 meV per atom in nine of ten, but about one magnetic run in fifty ended in another state."}, "notes": ["The moments are spins alone, and a site's is that within a sphere whose radius is about 0.4 of its atom's shortest bond.", "A label such as Gd1 counts that element's sites, in the structure's order.", "In a wide-gap oxide of Ti, V, Nb, Ta, Mo or W, the gap in r²SCAN is typically 0 to 15% below the measured edge of absorption, by our tests."], "caution": "Some of these results are doubtful; see the notes after them.", "values": {"magnetic_order": "ferrimagnetic", "kind_of_order_is_decided_in_this_method": false, "net_moment_μB_per_formula_unit": 0.0, "site_moments_μB": {"Gd1": 6.88, "Gd2": -6.88}, "list_of_orders": [{"order": "the ground state's order (spins opposed in all of the Gd1–Gd2 pairs at 3.93 Å, none of the Gd1–Gd1 pairs at 5.99 Å and none of the Gd2–Gd2 pairs at 5.99 Å)", "energy_meV_per_magnetic_atom": -0.9}, {"order": "spins opposed in 3/4 of the Gd1–Gd2 pairs at 3.93 Å, half of the Gd1–Gd1 pairs at 5.99 Å and half of the Gd2–Gd2 pairs at 5.99 Å", "energy_meV_per_magnetic_atom": -0.7}, {"order": "spins opposed in half of the Gd1–Gd2 pairs at 3.93 Å, half of the Gd1–Gd1 pairs at 5.99 Å and half of the Gd2–Gd2 pairs at 5.99 Å", "energy_meV_per_magnetic_atom": -0.5}, {"order": "parallel spins", "energy_meV_per_magnetic_atom": 0}]}, "structure": {"cell": {"a": 7.185, "c": 6.351}, "sites": [["Gd", "2a", 0, 0, 0], ["Gd", "2c", 0, 0.5, 0.25], ["V", "2b", 0, 0, 0.5], ["As", "2d", 0, 0.5, 0.75], ["O", "8i", 0.1822, 0, 0.6726], ["O", "8i", 0.32, 0, 0.079]], "relaxed_in": "r²SCAN", "starting_structure": "a calculated one, made by putting other elements into a structure from the Materials Project or the Crystallography Open Database and relaxing it with the learned potential PET-OMat"}, "ground_state": {"method": "r²SCAN", "program": "dft", "energy_above_hull_meV_per_atom": 0}, "notes_on_the_results": {"notes": ["By their coarse meshes of k-points, the list's energies can be several meV off.", "The lowest orders that were compared lie within 1 meV per magnetic atom of each other, so in this method the crystal would order only below about 10 K, if at all, unless other pairs of spins couple more strongly.", "The magnetic order is undecided, since the lowest states are too close to rank with confidence. One of them has a net moment of 7.0 μB per formula unit, and the values are for another. Its opposed Gd moments are equal, as in an antiferromagnet, and it counts as ferrimagnetic only because no symmetry relates their sites. Spins are opposed in all of the Gd1–Gd2 pairs at 3.93 Å.", "This is the lowest state found from seven collinear starts. The list's distances and energies, per Gd, are from rougher runs with fewer k-points, on the structure relaxed from parallel spins. With the full k-points, and relaxed only where that promised a gain, this state lies 0.9 meV per Gd below parallel spins. Relaxing this order promised next to no gain, so its structure is the one to which the parallel start relaxed. In the rougher runs, an opposed order at −0.4 meV per Gd has a gap in r²SCAN that is 0.05 eV wider than parallel spins'. The list leaves out further states, from −0.4 up."]}}